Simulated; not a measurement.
{"formula": "Ca3WO5Cl2", "space_group": "Pnma", "property": "relaxed structure and formation energy", "method": {"name": "r²SCAN", "program": "dft", "known_error": "On oxides and halides in our tests, it missed measured formation enthalpies by 0.07 eV per atom and volumes by 1% on average. Its competing phases and elements may have used any of our builds. Put on one zero, their energies agreed within 0.13 meV per atom in nine of ten, but about one magnetic run in fifty ended in another state."}, "notes": ["A learned potential took the relaxation's first steps, and DFT finished it. No distortion of lower symmetry was looked for, except any that an order of spins or orbitals brings, so the crystal may be unstable against one.", "The values with spin–orbit coupling rest on a further run, with no atom moved. All the others leave it out.", "The hull is built from a list of measured and predicted phases of these elements, in the same method. Most of those were relaxed by a learned potential and then loosely by DFT, which in a few left the potential's cell as it was.", "In our tests the cohesive energies of 22 transition metals missed by 0.4 eV per atom on average, and a compound carries its elements' errors in proportion.", "A label such as Ca1 counts that element's sites, in the structure's order.", "The formation energy is relative to fcc Ca, bcc W, O₂ molecules and Cl₂ molecules.", "Our list of phases has no other structure of this formula, so none was compared.", "In a wide-gap oxide of Ti, V, Nb, Ta, Mo or W, the gap in r²SCAN is typically 0 to 15% below the measured edge of absorption, by our tests."], "structure": {"cell": {"a": 11.822, "b": 5.588, "c": 11.127}, "sites": [["Ca", "4c", 0.1394, 0.25, 0.1654], ["Ca", "4c", 0.1659, 0.25, 0.6686], ["Ca", "4c", 0.3403, 0.25, 0.9189], ["W", "4c", 0.3092, 0.25, 0.4148], ["O", "4c", 0.456, 0.25, 0.4101], ["O", "8d", 0.2357, 0.5181, 0.0315], ["O", "8d", 0.2403, 0.5228, 0.8001], ["Cl", "4c", 0.0236, 0.25, 0.4153], ["Cl", "4c", 0.4659, 0.25, 0.7122]], "relaxed_in": "r²SCAN", "before_relaxation": {"source": "a calculated one from the Materials Project", "space_group": "Pnma", "cell": {"a": 11.94, "b": 5.683, "c": 11.293}, "sites": [["Ca", "4c", 0.1396, 0.25, 0.1652], ["Ca", "4c", 0.1672, 0.25, 0.6701], ["Ca", "4c", 0.3409, 0.25, 0.9198], ["W", "4c", 0.3076, 0.25, 0.415], ["O", "4c", 0.4562, 0.25, 0.4091], ["O", "8d", 0.2361, 0.517, 0.0327], ["O", "8d", 0.2418, 0.5216, 0.7999], ["Cl", "4c", 0.0229, 0.25, 0.4161], ["Cl", "4c", 0.4668, 0.25, 0.7155]]}}, "values": {"formation_energy_eV_per_atom": -2.954, "energy_above_hull_meV_per_atom": 0, "cohesive_energy_eV_per_atom": 5.77, "band_gap_eV": 3.92, "gap_is_direct": true, "least_direct_gap_eV": 3.92, "density_g_per_cm3": 4.11, "volume_Å3_per_atom": 16.71, "magnetic_order": "none", "formation_energy_with_spin_orbit_eV_per_atom": -2.949, "band_gap_with_spin_orbit_eV": 3.9, "least_direct_gap_with_spin_orbit_eV": 3.9, "dimensions_of_bonding": 3, "is_polar": false, "nearest_neighbours_Å": {"W–O": 1.74, "Ca–O": 2.29, "Ca–Cl": 2.71}, "neighbours": {"Ca1": "5 O (1 at 2.33, 2 at 2.40 and 2 at 2.42 Å) and 3 Cl at 3.10 Å", "Ca2": "4 O (2 at 2.29 and 2 at 2.32 Å), 2 Cl at 2.71 and 3.28 Å and 1 W at 3.29 Å [1 more Cl at 3.58 Å]", "Ca3": "4 O (2 at 2.31 and 2 at 2.34 Å) and 4 Cl (1 at 2.74, 1 at 2.85 and 2 at 3.22 Å)", "W": "5 O (1 at 1.74, 2 at 1.89 and 2 at 1.91 Å) [WO₅ square pyramid]", "O1": "1 W at 1.74 Å and 1 Ca at 2.33 Å", "O2 and O3": "1 W at 1.89 to 1.91 Å and 3 Ca at 2.29 to 2.42 Å", "Cl1": "5 Ca at 2.85 to 3.28 Å", "Cl2": "4 Ca (1 at 2.71, 1 at 2.74 and 2 at 3.10 Å, the nearest two 94° apart)"}, "shortest_distances_of_other_pairs_Å": {"Ca–Ca": 3.46}, "lowest_mixture_of_other_formulas": [{"formula": "Ca3WO6", "space_group": "R-3", "share_of_atoms": 0.455, "formation_energy_eV_per_atom": -3.067, "structure_is_from": "the Materials Project"}, {"formula": "CaWO4", "space_group": "I4_1/a", "share_of_atoms": 0.273, "formation_energy_eV_per_atom": -2.876, "structure_is_from": "the Materials Project"}, {"formula": "CaCl2", "space_group": "Pbcn", "share_of_atoms": 0.273, "formation_energy_eV_per_atom": -2.74, "structure_is_from": "the Materials Project"}], "energy_above_that_mixture_meV_per_atom": -28}, "notes_on_the_results": {"notes": ["Through its 5 O and 3 Cl, Ca1 shares faces with 2 Ca, edges with 3 Ca and 1 W, and corners with 6 Ca and 3 W. Through its 4 O and 2 Cl, Ca2 shares edges with 6 Ca and 1 W, and corners with 3 Ca (Ca–Cl–Ca 116 to 123°) and 2 W. Through its 4 O and 4 Cl, Ca3 shares faces with 2 Ca, edges with 7 Ca and 2 W, and corners with 3 Ca. Through its 5 O, W shares edges with 4 Ca, and corners with 5 Ca.", "The Ca₃WO₆ in the mixture lies 8 meV per atom below a measured form, which is in space group P2_1/c (COD 1563081).", "The relaxed crystal is itself among the listed phases, one from the Materials Project, and the Materials Project or the COD lists a sample in its space group.", "No moments survive from a start with parallel spins.", "The band gap is direct, at Γ."]}, "run_times": {"relaxation_and_ground_state": ["The learned potential PET-MAD, first guess at the structure, which DFT may not use (44 atoms): 15 s on 4 vCPUs (AMD EPYC).", "r²SCAN single point, 2 runs (44 atoms): 20 s (12 k-points, spin-polarised) and 25 s (60 k-points) on 16 vCPUs (AMD EPYC).", "r²SCAN single point (44 atoms, 8 k-points): 22 s on 4 vCPUs (AMD EPYC).", "r²SCAN relaxation (44 atoms, 12 k-points, 7 steps): 19 s on 16 vCPUs (AMD EPYC).", "r²SCAN single point with band energies, 2 runs (44 atoms, 12 k-points): 12 s (bands at 4 k-points) and 37 s (bands at 50 k-points) on 16 vCPUs (AMD EPYC).", "r²SCAN+SOC single point with band energies (44 atoms, 8 k-points, bands at 9 k-points): 38 s on 16 vCPUs (AMD EPYC).", "Together these used 43 vCPU-minutes."]}}